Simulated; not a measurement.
{"formula": "Sr2ZnN2", "space_group": "I4/mmm", "property": "point defect", "of": {"defect": "N vacancy"}, "method": {"name": "r²SCAN supercell at one k-point, searched from several starting structures in PBEsol, corrected for its size, and set against HSE06's band edges", "program": "VASP 6.6.1, with our DFT code for the band edges and the permittivity, and pydefect 0.10.1 for the correction", "known_error": "Seven anion vacancies' levels were 0.6 eV from measured ones on average; formation energies were 0.5 eV off for Schottky and Frenkel pairs, nearly all in halides, and a like calculation of neutral oxygen vacancies was 0.8 eV off."}, "notes": ["Charges from +3 to +1 were calculated, in a supercell of 60 atoms whose images lie 10.9 Å apart. There, at one mean-value k-point, away from Γ, VASP relaxed four defect structures with PBEsol, and then, with r²SCAN, the best at each charge that the defect held. A relaxation stops, often at its first step in the second functional, once it is predicted to gain under 4 meV more in the first or 8 meV in the second, and that gain is counted. One that runs out of steps may have up to 50 meV left. The size correction (after Kumagai and Oba) uses a static permittivity of 15.4.", "The remaining notes are on the crystal's structure and ground state.", "The gap in r²SCAN is typically 20 to 30% too narrow, by our tests."], "caution": "Some of these results are doubtful; see the notes after them.", "values": {"host_band_gap_eV": 1.67, "stable_charges": [1, 0], "further_charges_may_be_stable": true, "transition_levels": [{"charges": "+1/0", "above_valence_band_eV": 1.65, "below_conduction_band_eV": 0.02, "kind": "shallow donor"}], "formation_energy_with_fermi_level_at_valence_band_top_eV": {"+1": -1.02, "0": 0.63}, "formation_energy_with_fermi_level_in_mid_gap_eV": -0.18, "growth_for_these_energies": {"favours_the_defect": "most", "chemical_potentials_from_elements_at_0_K_eV": {"N": -1.33}, "in_equilibrium_with": ["solid Sr₂N from the Materials Project", "solid SrZn₅ from the Materials Project"]}, "opposite_growth": {"chemical_potentials_from_elements_at_0_K_eV": {"N": -1.03}, "in_equilibrium_with": ["N₂ gas at 1000 K and 1 bar"], "adds_to_formation_energy_eV": 0.3}}, "structure": {"cell": {"a": 3.853, "c": 12.773}, "sites": [["Sr", "4e", 0, 0, 0.3415], ["Zn", "2a", 0, 0, 0], ["N", "4e", 0, 0, 0.1425]], "relaxed_in": "r²SCAN", "starting_structure": "a measured one from the Crystallography Open Database"}, "ground_state": {"method": "r²SCAN", "program": "our DFT code", "energy_above_hull_meV_per_atom": 0, "magnetic_order": "none"}, "notes_on_the_results": {"notes": ["Aligned by the mean electrostatic potential, HSE06's valence-band top lies 0.50 eV below r²SCAN's, and its conduction-band bottom 0.04 eV above r²SCAN's, whose gap is 1.13 eV with the supercell's settings. Unless it is said below, a deep level stays put while those edges move, so its depth changes by that edge's shift.", "The level (+1/0) is shallow: no supercell had that charge, and a hydrogen-like model with a calculated band mass of 0.37 free-electron masses binds it by roughly 0.022 eV.", "At a charge of +1, its nearest Zn (at first 1.82 Å away) moves about 0.1 Å inwards.", "No run was made at a charge of 0, so a deeper state there isn't ruled out. No run was made at a negative charge, since the search stops where PBEsol shows no level of the defect's own for more electrons, so such a state isn't ruled out.", "N₂ is taken as no richer than at 1000 K and 1 bar, and all else is at 0 K. With the Fermi level less than 1.02 eV above the valence-band top its energy is below zero, so it would form until it had pushed the Fermi level back."]}, "run_times": {"this_property": ["Our DFT code, r²SCAN single point (5 atoms, 100 k-points): 5 s on 4 vCPUs (AMD EPYC).", "Our DFT code, HSE06 single point with band energies (5 atoms, 147 k-points, bands at 3 k-points): 39 s on 16 vCPUs (AMD EPYC).", "Our DFT code, r²SCAN single point with band energies (5 atoms, 243 k-points, bands at 4 k-points): 7 s on 4 vCPUs (AMD EPYC).", "Our DFT code, r²SCAN DFPT Γ-point phonons, permittivity and Born charges with their ground state (5 atoms, 243 k-points, further k-points of its own for the field's response): 18 s on 16 vCPUs (AMD EPYC).", "pydefect, finite-size charge corrections, 5 runs: 2 s each on 4 vCPUs, summing to 10 s.", "Its runs, timed or not, include those on the perfect crystal, and any on an element, but not those behind its hull of competing phases."]}}